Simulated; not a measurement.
{"formula": "NbAu2", "space_group": "P6/mmm", "property": "formation and cohesive energy", "units": {"formation energy": "eV per atom", "cohesive energy": "eV per atom"}, "notes": ["The measured volume is a single paper's, mostly at room temperature, and other papers' can differ from it by 1 or 2%.", "These energies are for 0 K, without zero-point motion, and without spin–orbit coupling unless their method names it.", "The starting structure is a measured one from the Crystallography Open Database, with 3 atoms in the primitive cell.", "A method without structure_from relaxed the crystal itself. Its time sums all of its runs on this crystal, with any search of magnetic orders. A method with structure_from starts from that ground state, whose runs its time leaves out, and so does one with relaxed_again_from, which then relaxes the crystal by its own method. Runs on elements and free atoms, which many crystals share, are mostly left out too. Machines differ, so like runs' times can differ severalfold. K-points are counted before symmetry."], "calculated": {"learned potentials": [{"method": "MACE-MPA-0 (a learned potential that was trained on PBE), at its own relaxed structure and not DFT's", "program": "UPET 0.3.1; MACE 0.3.16; ASE 3.30", "values": {"formation energy": -0.116}, "vCPU_hours": 0.36, "longest_run": "The learned potentials MACE-MPA-0, PET-MAD, PET-OMat and PET-OMATPES, relaxation in each (5 atoms): 33 s on 4 vCPUs (AMD EPYC)", "time_is_shared_with": ["PET-MAD", "PET-OMATPES", "PET-OMat"]}, {"method": "PET-MAD (a learned potential that was trained on r²SCAN), at its own relaxed structure and not DFT's", "program": "UPET 0.3.1; MACE 0.3.16; ASE 3.30", "values": {"formation energy": -0.143}, "vCPU_hours": 0.36, "longest_run": "The learned potentials MACE-MPA-0, PET-MAD, PET-OMat and PET-OMATPES, relaxation in each (5 atoms): 33 s on 4 vCPUs (AMD EPYC)", "time_is_shared_with": ["PET-OMATPES", "PET-OMat", "MACE-MPA-0"]}, {"method": "PET-OMat (a learned potential that was trained on PBE), at its own relaxed structure and not DFT's", "program": "UPET 0.3.1; MACE 0.3.16; ASE 3.30", "values": {"formation energy": -0.16}, "vCPU_hours": 0.36, "longest_run": "The learned potentials MACE-MPA-0, PET-MAD, PET-OMat and PET-OMATPES, relaxation in each (5 atoms): 33 s on 4 vCPUs (AMD EPYC)", "time_is_shared_with": ["PET-MAD", "PET-OMATPES", "MACE-MPA-0"]}, {"method": "PET-OMATPES (a learned potential that was trained on r²SCAN), at its own relaxed structure and not DFT's", "program": "UPET 0.3.1; MACE 0.3.16; ASE 3.30", "values": {"formation energy": -0.167}, "vCPU_hours": 0.36, "longest_run": "The learned potentials MACE-MPA-0, PET-MAD, PET-OMat and PET-OMATPES, relaxation in each (5 atoms): 33 s on 4 vCPUs (AMD EPYC)", "time_is_shared_with": ["PET-MAD", "PET-OMat", "MACE-MPA-0"]}], "the local density approximation": [{"method": "LDA", "program": "our DFT code", "notes": ["Its PAW files were made for PBE, and in tests two programs' LDA formation energies typically differed by 0.01 eV per atom, and by 0.02 in oxides."], "values": {"formation energy": -0.23}, "volume_above_measured_percent": -1.3, "vCPU_hours": 0.091, "longest_run": "Our DFT code, LDA relaxation (3 atoms, 5,400 k-points, 5 steps): 38 s on 4 vCPUs (Intel Xeon)"}], "GGAs": [{"method": "AM05", "program": "VASP 6.6.1", "values": {"formation energy": -0.192}, "volume_above_measured_percent": 0.3}, {"method": "BLYP", "program": "our DFT code", "values": {"formation energy": -0.115}, "volume_above_measured_percent": 11.4, "vCPU_hours": 0.15, "longest_run": "Our DFT code, BLYP relaxation (3 atoms, 896 k-points, spin-polarised, 6 steps): 26 s on 4 vCPUs (Intel Xeon)"}, {"method": "PBE", "program": "VASP 6.6.1", "values": {"formation energy": -0.15}, "volume_above_measured_percent": 5.1}, {"method": "PBE", "program": "our DFT code", "values": {"formation energy": -0.153}, "volume_above_measured_percent": 5.1, "vCPU_hours": 0.062, "longest_run": "Our DFT code, PBE relaxation (3 atoms, 4,704 k-points, 5 steps): 10 s on 4 vCPUs (AMD EPYC)"}, {"method": "PBEsol", "program": "our DFT code", "values": {"formation energy": -0.203}, "volume_above_measured_percent": 0.8, "vCPU_hours": 0.12, "longest_run": "Our DFT code, PBEsol relaxation (3 atoms, 5,400 k-points, 6 steps): 42 s on 4 vCPUs (Intel Xeon)"}, {"method": "PBEsol", "program": "VASP 6.6.1", "values": {"formation energy": -0.198}, "volume_above_measured_percent": 0.8}, {"method": "revPBE", "program": "our DFT code", "values": {"formation energy": -0.135}, "volume_above_measured_percent": 6.6, "vCPU_hours": 0.067, "longest_run": "Our DFT code, revPBE relaxation (3 atoms, 896 k-points, spin-polarised, 5 steps): 20 s on 4 vCPUs (Intel Xeon)"}, {"method": "RPBE", "program": "our DFT code", "values": {"formation energy": -0.127}, "volume_above_measured_percent": 7.3, "vCPU_hours": 0.061, "longest_run": "Our DFT code, RPBE relaxation (3 atoms, 4,704 k-points, 5 steps): 12 s on 4 vCPUs (AMD EPYC)"}], "GGAs with dispersion forces": [{"method": "BEEF-vdW", "program": "VASP 6.6.1", "values": {"formation energy": -0.058}, "volume_above_measured_percent": 7.3}, {"method": "optB86b-vdW", "program": "VASP 6.6.1", "values": {"formation energy": -0.171}, "volume_above_measured_percent": 2.9}, {"method": "optB88-vdW", "program": "VASP 6.6.1", "values": {"formation energy": -0.153}, "volume_above_measured_percent": 5.2}, {"method": "PBE+D3", "program": "our DFT code", "values": {"formation energy": -0.171}, "volume_above_measured_percent": 1.4, "vCPU_hours": 0.097, "longest_run": "Our DFT code, PBE+D3 relaxation (3 atoms, 4,704 k-points, 5 steps): 33 s on 4 vCPUs (Intel Xeon)"}, {"method": "rev-vdW-DF2", "program": "VASP 6.6.1", "values": {"formation energy": -0.17}, "volume_above_measured_percent": 3.2}, {"method": "revPBE+D3", "program": "our DFT code", "values": {"formation energy": -0.169}, "volume_above_measured_percent": -0.3, "vCPU_hours": 0.079, "longest_run": "Our DFT code, revPBE+D3 relaxation (3 atoms, 896 k-points, spin-polarised, 6 steps): 22 s on 4 vCPUs (Intel Xeon)"}, {"method": "rVV10", "program": "VASP 6.6.1", "values": {"formation energy": -0.109}, "volume_above_measured_percent": 8.3}, {"method": "vdW-DF-cx", "program": "VASP 6.6.1", "values": {"formation energy": -0.188}, "volume_above_measured_percent": 1.4}, {"method": "vdW-DF2", "program": "VASP 6.6.1", "values": {"formation energy": -0.039}, "volume_above_measured_percent": 15.7}, {"method": "vdW-DF3-opt2", "program": "VASP 6.6.1", "values": {"formation energy": -0.174}, "volume_above_measured_percent": 2.9}, {"method": "BEEF-vdW, with its ensemble's spread", "program": "VASP 6.6.1", "relaxed_again_from": "r²SCAN", "uncertainty_of_the_calculation": {"formation energy": 0.17}, "values": {"formation energy": -0.058}}], "meta-GGAs": [{"method": "LAK", "program": "VASP 6.6.1", "values": {"formation energy": -0.031}, "volume_above_measured_percent": 8.4}, {"method": "MS2", "program": "VASP 6.6.1", "values": {"formation energy": -0.22}, "volume_above_measured_percent": 0.7}, {"method": "OFR2", "program": "VASP 6.6.1", "notes": ["In our tests this functional took one or more elements, which it isn't run on, to energies that seem too low by over 0.1 eV per atom. A compound could do the same."], "values": {"formation energy": -0.186}, "volume_above_measured_percent": 1.6}, {"method": "revTPSS", "program": "VASP 6.6.1", "notes": ["In our tests this functional took one or more elements, which it isn't run on, to energies that seem too low by over 0.1 eV per atom. A compound could do the same."], "values": {"formation energy": -0.171}, "volume_above_measured_percent": 1.1}, {"method": "r²SCAN", "program": "our DFT code", "values": {"formation energy": -0.168, "cohesive energy": 4.59}, "volume_above_measured_percent": 3.1, "vCPU_hours": 0.11, "longest_run": "Our DFT code, r²SCAN relaxation (3 atoms, 4,704 k-points, 4 steps): 36 s on 4 vCPUs (Intel Xeon)"}, {"method": "r²SCAN", "program": "VASP 6.6.1", "values": {"formation energy": -0.164, "cohesive energy": 4.56}, "volume_above_measured_percent": 3.1}, {"method": "r²SCAN", "program": "ABINIT 10.8.3", "values": {"formation energy": -0.16}, "volume_above_measured_percent": 3.4}, {"method": "r²SCAN+D3", "program": "our DFT code", "values": {"formation energy": -0.177}, "volume_above_measured_percent": 1.5, "vCPU_hours": 0.093, "longest_run": "Our DFT code, r²SCAN+D3 relaxation (3 atoms, 896 k-points, spin-polarised, 6 steps): 24 s on 4 vCPUs (Intel Xeon)"}, {"method": "r²SCAN+D4", "program": "our DFT code", "values": {"formation energy": -0.173}, "volume_above_measured_percent": 2.3, "vCPU_hours": 0.11, "longest_run": "Our DFT code, r²SCAN+D4 relaxation (3 atoms, 896 k-points, spin-polarised, 6 steps): 24 s on 4 vCPUs (Intel Xeon)"}, {"method": "r²SCAN+rVV10", "program": "our DFT code", "values": {"formation energy": -0.179, "cohesive energy": 4.98}, "volume_above_measured_percent": 1.9, "vCPU_hours": 0.13, "longest_run": "Our DFT code, r²SCAN+rVV10 relaxation (3 atoms, 896 k-points, spin-polarised, 6 steps): 25 s on 4 vCPUs (Intel Xeon)"}, {"method": "r²SCAN-L", "program": "VASP 6.6.1", "notes": ["In our tests this functional took one or more elements, which it isn't run on, to energies that seem too low by over 0.1 eV per atom. A compound could do the same."], "values": {"formation energy": -0.089}, "volume_above_measured_percent": 5.3}, {"method": "SCAN", "program": "VASP 6.6.1", "values": {"formation energy": -0.308}, "volume_above_measured_percent": 0.6}, {"method": "r²SCAN+rVV10, corrected for spin–orbit coupling", "program": "our DFT code", "structure_from": "r²SCAN+rVV10", "spin_orbit_shift_from": {"formation energy": "r²SCAN+rVV10+SOC in our DFT code", "cohesive energy": "r²SCAN+rVV10+SOC in our DFT code"}, "values": {"formation energy": -0.223}, "vCPU_hours": 0.049, "longest_run": "Our DFT code, r²SCAN+rVV10+SOC single point with density of states (3 atoms, 3,087 k-points): 11 s on 16 vCPUs (AMD EPYC)"}, {"method": "r²SCAN, corrected for spin–orbit coupling", "program": "our DFT code", "structure_from": "r²SCAN", "spin_orbit_shift_from": {"formation energy": "r²SCAN+SOC in our DFT code", "cohesive energy": "r²SCAN+SOC in our DFT code"}, "values": {"formation energy": -0.212}, "vCPU_hours": 0.036, "longest_run": "Our DFT code, r²SCAN+SOC single point with density of states (3 atoms, 3,087 k-points): 8 s on 16 vCPUs (AMD EPYC)"}], "hybrid functionals": [{"method": "B3LYP", "program": "our DFT code", "values": {"formation energy": -0.107}, "volume_above_measured_percent": 7.8, "vCPU_hours": 1.4, "longest_run": "Our DFT code, B3LYP single point (3 atoms, 539 k-points, spin-polarised): 97 s on 16 vCPUs (AMD EPYC)"}, {"method": "HSE06", "program": "our DFT code", "values": {"formation energy": -0.14}, "volume_above_measured_percent": 2.2, "vCPU_hours": 1.3, "longest_run": "Our DFT code, HSE06 relaxation (3 atoms, 539 k-points, 5 steps): 3.2 min on 16 vCPUs (Intel Xeon)"}, {"method": "HSE06", "program": "VASP 6.6.1", "values": {"formation energy": -0.142}, "volume_above_measured_percent": 2.5}, {"method": "HSE06+D3", "program": "our DFT code", "values": {"formation energy": -0.166}, "volume_above_measured_percent": -2.3, "vCPU_hours": 0.99, "longest_run": "Our DFT code, HSE06+D3 relaxation (3 atoms, 539 k-points, 6 steps): 2.0 min on 16 vCPUs (Intel Xeon)"}, {"method": "HSEsol", "program": "our DFT code", "values": {"formation energy": -0.176}, "volume_above_measured_percent": -0.3, "vCPU_hours": 1.1, "longest_run": "Our DFT code, HSEsol relaxation (3 atoms, 539 k-points, 6 steps): 2.1 min on 16 vCPUs (AMD EPYC)"}, {"method": "PBE0", "program": "our DFT code", "values": {"formation energy": -0.146}, "volume_above_measured_percent": 2.3, "vCPU_hours": 2.1, "longest_run": "Our DFT code, PBE0 single point (3 atoms, 539 k-points, spin-polarised): 3.2 min on 16 vCPUs (Intel Xeon)"}, {"method": "r²SCAN0", "program": "our DFT code", "values": {"formation energy": -0.159}, "volume_above_measured_percent": 1.3, "vCPU_hours": 1.4, "longest_run": "Our DFT code, r²SCAN0 relaxation (3 atoms, 539 k-points, 6 steps): 1.8 min on 16 vCPUs (AMD EPYC)"}, {"method": "r²SCANh", "program": "our DFT code", "values": {"formation energy": -0.165}, "volume_above_measured_percent": 2.3, "vCPU_hours": 1.1, "longest_run": "Our DFT code, r²SCANh relaxation (3 atoms, 539 k-points, 5 steps): 1.8 min on 16 vCPUs (AMD EPYC)"}, {"method": "HSE06, corrected for spin–orbit coupling", "program": "our DFT code", "structure_from": "HSE06", "spin_orbit_shift_from": {"formation energy": "r²SCAN+SOC in our DFT code"}, "values": {"formation energy": -0.186}, "vCPU_hours": 0.031, "longest_run": "Our DFT code, r²SCAN+SOC single point with density of states (3 atoms, 3,087 k-points): 7 s on 16 vCPUs (AMD EPYC)"}], "the RPA": [{"method": "RPA", "program": "VASP 6.6.1", "structure_from": "r²SCAN", "uncertainty_of_the_calculation": {"formation energy": 0.03, "cohesive energy": 0.12}, "notes": ["The RPA's orbitals, r²SCAN's and not PBEsol's, were chosen here partly because they matched measured energies and volumes slightly better, in tests that may have included this crystal."], "values": {"formation energy": -0.16, "cohesive energy": 4.67}}]}, "without_a_value": [{"methods": ["AFQMC on cohesion, on r²SCAN in our DFT code"], "why": "Our set-up doesn't run it: As it's set up here, AFQMC walks closed shells at one k-point, so it takes only an insulator without moments, and this crystal isn't one."}, {"methods": ["diffusion Monte Carlo on cohesion, on r²SCAN in our DFT code"], "why": "Our set-up doesn't run it: As it's set up here, diffusion Monte Carlo takes only an insulator without moments, and this crystal isn't one."}]}